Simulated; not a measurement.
{"material": "NiAl on Si(001)", "family": "metallic compounds on silicon and germanium", "design": {"semiconductor": "Si", "face": "(001)", "contact": "NiAl"}, "name": "NiAl on Si(001)", "semiconductor": "Si", "semiconductor_face": "(001)", "contact": "NiAl", "contact_structure": "CsCl type", "contact_space_group": "Pm-3m", "spin": "none, so any magnetic order is left out", "terminating_element": null, "segregated_element": null, "method": "Periodic cells of alternating semiconductor and contact, each with two interfaces and its own orientation of the contact, which takes the strain. The learned potential PET-MAD chose each cell's endings and arrangement. Our DFT code then relaxed all but the semiconductor's middle in r²SCAN (PAW, 480 eV). A barrier joins r²SCAN's Fermi level to the bulk's HSE06 band edges through the electrostatic potential in that middle, with spin–orbit coupling in the valence edge. It and the interface energy are means of the cell's two interfaces. The interface energy is against the bulk semiconductor and the strained contact, whose strain energy is the learned potential's, at the chemical potentials given, which are in the middle of any range that is left free, and against the pure element for any added atoms. That with no reservoir has each cell at the potentials that favour it least, of those that the two crystals allow. A relaxation has settled once its forces are under 0.12 eV/Å and the next step promises under 0.03 eV, or once they are under 0.35 eV/Å and two steps have gained under 0.03 eV.", "check_against_measurements": {"summary": "This method failed its comparison with measurements on such contacts. Against published barriers of 12 compound contacts on Si and Ge, half of them sputtered nitrides and most with one reading, it was 0.30 eV off (root mean square). The difference between two contacts was 0.36 eV off, which is worse than the 0.26 eV of predicting none, and had the right sign in only 7 of 18 pairs that differ by 0.2 eV or more. Three of the nitrides, including the worst miss, had an amorphous layer at the interface, which the calculation lacks, but it fails without them too. SiGe and interface energies are unchecked. So these values are this method's, and aren't known to be a real contact's.", "properties": {}}, "notes": ["every interface is clean and at 0 K; the search lets the outer 3 to 4 Å of each crystal mix, which for a reactive metal can take up most or all of the contact, as that may be only 11 Å thick", "the search is short and can miss the lowest arrangement, and the barriers have no image lowering or band bending", "the k-mesh is shifted to leave out the zone's centre, so states at a band's very edge aren't sampled; a negative barrier means that the Fermi level lies in the band, and its size is rough", "VASP supplied the band edges' small steps from the k-mesh to the true extrema, and the spin–orbit shift"], "electron_barrier_eV": 0.47, "hole_barrier_eV": 0.64, "hse06_band_gap_eV": 1.12, "interface_energy_J_per_m2": 1.1, "interface_energy_with_no_reservoir_J_per_m2": 1.68, "values_are": "means over the cells", "cells_without_a_result": 0, "barrier_standard_error_eV": 0.07, "barrier_standard_error_is": "from the 0.14 eV by which such a contact's cells usually scatter", "chemical_potentials_against_the_elements_eV": {"Si": 0.0, "Ni": -0.68, "Al": -0.68}, "cells": [{"contact_face": "(100)", "contact_strains_percent": [-5.0, -5.0], "area_angstrom2": 59.2, "formula": "Al32Ni44Si68", "electron_barrier_eV": 0.39, "hole_barrier_eV": 0.73, "interface_energy_J_per_m2": 0.89, "depth_of_the_deepest_atom_whose_bonding_differs_from_the_bulks_angstrom": 4.2, "k_mesh": [4, 4, 1], "largest_force_eV_per_angstrom": 0.045, "relaxation_settled": true, "thickest_mixed_layer_angstrom": 0.4, "contact_atoms": 76, "contact_atoms_over_3.6_angstrom_from_the_semiconductors": 48, "structure_from_the_learned_potential": {"lattice_angstrom": [[7.693, 0.0, 0.0], [0.0, 7.693, 0.0], [-1.925, -1.937, 36.799]], "species": ["Ni", "Ni", "Ni", "Ni", "Ni", "Ni", "Ni", "Ni", "Al", "Al", "Al", "Al", "Al", "Al", "Al", "Al", "Ni", "Ni", "Ni", "Ni", "Ni", "Ni", "Ni", "Ni", "Si", "Si", "Si", "Si", "Ni", "Ni", "Si", "Si", "Si", "Si", "Si", "Si", "Si", "Si", "Si", "Si", "Si", "Si", "Si", "Si", "Si", "Si", "Si", "Si", "Si", "Si", "Si", "Si", "Si", "Si", "Si", "Si", "Si", "Si", "Si", "Si", "Si", "Si", "Si", "Si", "Si", "Si", "Si", "Si", "Si", "Si", "Si", "Si", "Si", "Si", "Si", "Si", "Si", "Si", "Si", "Si", "Si", "Si", "Si", "Si", "Si", "Si", "Si", "Si", "Si", "Si", "Ni", "Ni", "Si", "Si", "Si", "Si", "Ni", "Ni", "Ni", "Ni", "Ni", "Ni", "Ni", "Ni", "Al", "Al", "Al", "Al", "Al", "Al", "Al", "Al", "Ni", "Ni", "Ni", "Ni", "Ni", "Ni", "Ni", "Ni", "Al", "Al", "Al", "Al", "Al", "Al", "Al", "Al", "Ni", "Ni", "Ni", "Ni", "Ni", "Ni", "Ni", "Ni", "Al", "Al", "Al", "Al", "Al", "Al", "Al", "Al"], "cartesian_positions_angstrom": [[7.696, 1.931, -16.044], [3.85, 1.932, -16.047], [7.696, 5.777, -15.981], [3.849, 5.777, -15.984], [1.927, 3.831, -15.979], [5.772, 0.03, -15.977], [5.772, 3.831, -15.977], [1.928, 0.03, -15.976], [7.695, 0.054, -14.468], [3.85, 0.054, -14.468], [0.003, 3.806, -14.468], [3.848, 3.806, -14.468], [1.926, 5.776, -14.462], [5.772, 5.776, -14.462], [5.772, 1.931, -14.396], [1.926, 1.933, -14.396], [7.696, 5.773, -13.017], [3.849, 5.773, -13.016], [1.926, 7.696, -12.962], [5.772, 3.864, -12.954], [5.773, 7.694, -12.956], [1.926, 3.866, -12.948], [0.004, 1.928, -12.734], [3.851, 1.928, -12.734], [3.852, 3.927, -11.613], [0.007, 7.614, -11.613], [7.691, 3.928, -11.613], [3.848, 7.614, -11.613], [5.773, 5.794, -11.284], [1.926, 5.81, -11.283], [7.698, 1.922, -10.284], [3.852, 1.922, -10.283], [3.849, 5.759, -10.087], [7.695, 5.759, -10.086], [5.774, 1.927, -8.927], [1.928, 1.927, -8.927], [1.927, 5.777, -8.758], [5.773, 5.778, -8.758], [5.772, 3.803, -7.489], [1.925, 3.802, -7.488], [5.772, 0.053, -7.485], [1.925, 0.053, -7.485], [3.848, 3.838, -6.124], [3.848, 0.01, -6.122], [0.002, 3.838, -6.124], [0.002, 0.01, -6.122], [3.846, 5.77, -4.76], [3.846, 1.923, -4.76], [0.0, 5.77, -4.76], [0.0, 1.923, -4.76], [5.77, 1.923, -3.4], [5.77, 5.77, -3.4], [1.923, 1.923, -3.4], [1.923, 5.77, -3.4], [5.77, 3.846, -2.04], [5.77, 7.693, -2.04], [1.923, 3.846, -2.04], [1.923, 7.693, -2.04], [0.0, 0.0, -0.68], [0.0, 3.846, -0.68], [3.846, 0.0, -0.68], [3.846, 3.846, -0.68], [0.0, 1.923, 0.68], [0.0, 5.77, 0.68], [3.846, 1.923, 0.68], [3.846, 5.77, 0.68], [1.923, 5.77, 2.04], [1.923, 1.923, 2.04], [5.77, 5.77, 2.04], [5.77, 1.923, 2.04], [1.923, 7.693, 3.4], [1.923, 3.846, 3.4], [5.77, 7.693, 3.4], [5.77, 3.846, 3.4], [3.846, 3.846, 4.76], [3.846, 0.0, 4.76], [0.0, 3.846, 4.76], [0.0, 0.0, 4.76], [3.799, 5.769, 6.124], [3.798, 1.923, 6.124], [7.738, 5.769, 6.124], [7.737, 1.923, 6.124], [5.768, 5.771, 7.396], [5.767, 1.925, 7.396], [1.922, 1.917, 7.56], [1.922, 5.763, 7.56], [5.771, -0.001, 8.725], [5.772, 3.845, 8.725], [1.922, 7.685, 8.918], [1.923, 3.839, 8.918], [5.776, 1.921, 9.92], [5.753, 5.767, 9.92], [3.924, 7.682, 10.248], [3.924, 3.845, 10.248], [7.613, 3.834, 10.249], [7.613, -0.003, 10.248], [1.922, -0.005, 11.368], [1.922, 3.841, 11.369], [7.682, 5.762, 11.585], [3.855, 1.917, 11.586], [7.686, 1.915, 11.594], [3.852, 5.764, 11.596], [5.77, 3.839, 11.651], [5.77, 7.686, 11.649], [1.923, 1.917, 13.032], [1.92, 5.764, 13.032], [5.77, 5.763, 13.098], [5.768, 1.915, 13.098], [3.799, 3.839, 13.105], [3.798, -0.006, 13.105], [0.047, 3.84, 13.105], [0.047, 7.685, 13.105], [3.824, 5.764, 14.612], [0.022, 1.916, 14.613], [0.023, 5.764, 14.615], [3.824, 1.916, 14.615], [5.77, 7.686, 14.621], [5.77, 3.84, 14.619], [1.923, 3.84, 14.68], [1.923, 7.686, 14.684], [5.769, 5.763, 16.158], [3.856, 3.84, 16.173], [5.77, 1.916, 16.159], [3.856, 7.686, 16.181], [1.924, 5.763, 16.188], [7.684, 3.839, 16.174], [1.923, 1.916, 16.189], [7.684, 7.687, 16.181], [3.856, 5.754, 17.719], [1.924, 3.84, 17.712], [3.856, 1.925, 17.717], [1.924, 7.686, 17.718], [7.685, 5.754, 17.717], [5.77, 3.84, 17.718], [7.685, 1.925, 17.719], [5.77, 7.686, 17.724], [5.771, 5.754, 19.264], [3.846, 3.839, 19.279], [5.77, 1.925, 19.263], [3.846, 7.686, 19.249], [1.923, 5.754, 19.257], [7.694, 3.84, 19.279], [1.924, 1.925, 19.256], [7.694, 7.685, 19.249]]}, "structure_relaxed_in_r2scan": {"lattice_angstrom": [[7.693, 0.0, 0.0], [0.0, 7.693, 0.0], [-1.924, -1.936, 36.905]], "species": ["Ni", "Ni", "Ni", "Ni", "Ni", "Ni", "Ni", "Ni", "Al", "Al", "Al", "Al", "Al", "Al", "Al", "Al", "Ni", "Ni", "Ni", "Ni", "Ni", "Ni", "Ni", "Ni", "Si", "Si", "Si", "Si", "Ni", "Ni", "Si", "Si", "Si", "Si", "Si", "Si", "Si", "Si", "Si", "Si", "Si", "Si", "Si", "Si", "Si", "Si", "Si", "Si", "Si", "Si", "Si", "Si", "Si", "Si", "Si", "Si", "Si", "Si", "Si", "Si", "Si", "Si", "Si", "Si", "Si", "Si", "Si", "Si", "Si", "Si", "Si", "Si", "Si", "Si", "Si", "Si", "Si", "Si", "Si", "Si", "Si", "Si", "Si", "Si", "Si", "Si", "Si", "Si", "Si", "Si", "Ni", "Ni", "Si", "Si", "Si", "Si", "Ni", "Ni", "Ni", "Ni", "Ni", "Ni", "Ni", "Ni", "Al", "Al", "Al", "Al", "Al", "Al", "Al", "Al", "Ni", "Ni", "Ni", "Ni", "Ni", "Ni", "Ni", "Ni", "Al", "Al", "Al", "Al", "Al", "Al", "Al", "Al", "Ni", "Ni", "Ni", "Ni", "Ni", "Ni", "Ni", "Ni", "Al", "Al", "Al", "Al", "Al", "Al", "Al", "Al"], "cartesian_positions_angstrom": [[7.694, 1.931, -16.11], [3.847, 1.931, -16.095], [7.694, 5.777, -16.011], [3.847, 5.777, -15.982], [1.926, 3.833, -15.998], [5.768, 0.029, -15.998], [5.768, 3.832, -15.997], [1.926, 0.029, -15.996], [7.694, 0.074, -14.482], [3.848, 0.07, -14.481], [0.001, 3.787, -14.482], [3.847, 3.79, -14.482], [1.92, 5.777, -14.486], [5.775, 5.778, -14.486], [5.776, 1.931, -14.392], [1.919, 1.932, -14.392], [7.694, 5.772, -13.032], [3.847, 5.772, -13.035], [1.925, 7.667, -12.955], [5.77, 3.891, -12.95], [5.77, 7.666, -12.952], [1.925, 3.892, -12.948], [0.001, 1.927, -12.705], [3.848, 1.927, -12.714], [3.848, 3.94, -11.608], [0.002, 7.603, -11.614], [7.693, 3.938, -11.616], [3.846, 7.6, -11.606], [5.767, 5.794, -11.263], [1.928, 5.798, -11.263], [7.694, 1.922, -10.29], [3.848, 1.922, -10.289], [3.847, 5.759, -10.072], [7.694, 5.76, -10.084], [5.771, 1.926, -8.929], [1.924, 1.926, -8.929], [1.922, 5.776, -8.754], [5.772, 5.776, -8.754], [5.771, 3.8, -7.492], [1.923, 3.8, -7.492], [5.771, 0.055, -7.489], [1.923, 0.055, -7.489], [3.846, 3.839, -6.126], [3.846, 0.008, -6.125], [0.0, 3.838, -6.125], [0.0, 0.009, -6.124], [3.846, 5.77, -4.76], [3.846, 1.923, -4.76], [0.0, 5.77, -4.76], [0.0, 1.923, -4.76], [5.77, 1.923, -3.4], [5.77, 5.77, -3.4], [1.923, 1.923, -3.4], [1.923, 5.77, -3.4], [5.77, 3.846, -2.04], [5.77, 7.693, -2.04], [1.923, 3.846, -2.04], [1.923, 7.693, -2.04], [0.0, 0.0, -0.68], [0.0, 3.846, -0.68], [3.846, 0.0, -0.68], [3.846, 3.846, -0.68], [0.0, 1.923, 0.68], [0.0, 5.77, 0.68], [3.846, 1.923, 0.68], [3.846, 5.77, 0.68], [1.923, 5.77, 2.04], [1.923, 1.923, 2.04], [5.77, 5.77, 2.04], [5.77, 1.923, 2.04], [1.923, 7.693, 3.4], [1.923, 3.846, 3.4], [5.77, 7.693, 3.4], [5.77, 3.846, 3.4], [3.846, 3.846, 4.76], [3.846, 0.0, 4.76], [0.0, 3.846, 4.76], [0.0, 0.0, 4.76], [3.799, 5.768, 6.123], [3.798, 1.923, 6.122], [7.74, 5.769, 6.123], [7.74, 1.923, 6.123], [5.769, 5.766, 7.388], [5.769, 1.923, 7.388], [1.923, 1.92, 7.555], [1.923, 5.767, 7.555], [5.772, -0.002, 8.702], [5.772, 3.844, 8.714], [1.924, 7.689, 8.915], [1.924, 3.843, 8.916], [5.77, 1.916, 9.891], [5.763, 5.771, 9.891], [3.938, 7.688, 10.232], [3.936, 3.843, 10.239], [7.604, 3.84, 10.24], [7.602, -0.003, 10.232], [1.923, -0.005, 11.338], [1.923, 3.842, 11.33], [7.657, 5.766, 11.572], [3.881, 1.918, 11.573], [7.659, 1.918, 11.575], [3.879, 5.766, 11.576], [5.77, 3.843, 11.653], [5.77, 7.688, 11.657], [1.923, 1.923, 13.012], [1.922, 5.76, 13.012], [5.77, 5.761, 13.104], [5.769, 1.923, 13.103], [3.78, 3.842, 13.101], [3.783, -0.004, 13.1], [0.066, 3.842, 13.101], [0.063, 7.688, 13.1], [3.825, 5.767, 14.611], [0.021, 1.916, 14.611], [0.02, 5.767, 14.613], [3.825, 1.916, 14.613], [5.77, 7.688, 14.596], [5.769, 3.841, 14.625], [1.923, 3.841, 14.723], [1.923, 7.688, 14.708], [5.769, 5.775, 16.176], [3.863, 3.842, 16.191], [5.77, 1.908, 16.175], [3.865, 7.687, 16.2], [1.924, 5.771, 16.203], [7.676, 3.841, 16.191], [1.923, 1.911, 16.203], [7.674, 7.688, 16.201], [3.858, 5.753, 17.756], [1.923, 3.841, 17.714], [3.857, 1.929, 17.753], [1.923, 7.688, 17.755], [7.682, 5.753, 17.753], [5.77, 3.841, 17.755], [7.682, 1.929, 17.755], [5.77, 7.688, 17.796], [5.77, 5.748, 19.321], [3.836, 3.841, 19.336], [5.769, 1.935, 19.321], [3.84, 7.688, 19.309], [1.923, 5.746, 19.311], [7.703, 3.842, 19.336], [1.924, 1.937, 19.311], [7.7, 7.687, 19.309]]}}, {"contact_face": "(100)", "contact_strains_percent": [0.1, 0.1], "area_angstrom2": 74.0, "formula": "Al36Ni45Si77", "electron_barrier_eV": 0.57, "hole_barrier_eV": 0.55, "interface_energy_J_per_m2": 1.29, "depth_of_the_deepest_atom_whose_bonding_differs_from_the_bulks_angstrom": 4.1, "k_mesh": [4, 4, 1], "largest_force_eV_per_angstrom": 0.114, "relaxation_settled": true, "thickest_mixed_layer_angstrom": 0.5, "contact_atoms": 81, "contact_atoms_over_3.6_angstrom_from_the_semiconductors": 46, "structure_from_the_learned_potential": {"lattice_angstrom": [[3.846, 7.693, 0.0], [-7.693, 3.846, 0.0], [1.059, -1.441, 33.271]], "species": ["Ni", "Ni", "Ni", "Ni", "Ni", "Ni", "Ni", "Ni", "Ni", "Al", "Al", "Al", "Al", "Al", "Al", "Al", "Al", "Al", "Ni", "Ni", "Ni", "Ni", "Ni", "Ni", "Ni", "Si", "Ni", "Ni", "Si", "Si", "Si", "Si", "Si", "Si", "Si", "Si", "Si", "Si", "Si", "Si", "Si", "Si", "Si", "Si", "Si", "Si", "Si", "Si", "Si", "Si", "Si", "Si", "Si", "Si", "Si", "Si", "Si", "Si", "Si", "Si", "Si", "Si", "Si", "Si", "Si", "Si", "Si", "Si", "Si", "Si", "Si", "Si", "Si", "Si", "Si", "Si", "Si", "Si", "Si", "Si", "Si", "Si", "Si", "Si", "Si", "Si", "Si", "Si", "Si", "Si", "Si", "Si", "Si", "Si", "Si", "Si", "Si", "Si", "Si", "Si", "Ni", "Ni", "Si", "Si", "Si", "Si", "Ni", "Ni", "Ni", "Ni", "Ni", "Ni", "Ni", "Al", "Al", "Al", "Al", "Al", "Al", "Al", "Al", "Al", "Ni", "Ni", "Ni", "Ni", "Ni", "Ni", "Ni", "Ni", "Ni", "Al", "Al", "Al", "Al", "Al", "Al", "Al", "Al", "Al", "Ni", "Ni", "Ni", "Ni", "Ni", "Ni", "Ni", "Ni", "Ni", "Al", "Al", "Al", "Al", "Al", "Al", "Al", "Al", "Al"], "cartesian_positions_angstrom": [[1.686, 3.883, -13.744], [-2.158, 2.643, -13.727], [0.386, 7.727, -13.69], [-4.714, 3.926, -13.699], [0.38, 1.403, -13.685], [2.942, 6.448, -13.682], [-2.199, 8.992, -13.683], [-3.461, 6.435, -13.604], [-0.933, 5.155, -13.569], [-0.241, 9.645, -12.374], [-2.849, 10.989, -12.314], [1.066, 5.782, -12.299], [2.295, 8.471, -12.294], [-4.122, 8.364, -12.25], [-0.206, 3.266, -12.198], [-5.428, 5.879, -12.2], [-1.577, 7.07, -12.129], [-2.788, 4.493, -12.118], [-4.829, 3.859, -11.026], [-2.145, 9.123, -10.904], [2.95, 6.586, -10.905], [0.43, 7.707, -10.872], [0.341, 1.334, -10.704], [-0.629, 5.184, -10.66], [-3.677, 6.506, -10.5], [-3.82, 2.06, -9.826], [1.456, 3.518, -9.671], [-2.816, 4.152, -9.675], [-4.067, 8.604, -9.664], [-0.822, 3.013, -9.577], [1.239, 5.871, -9.547], [2.228, 8.309, -9.523], [-5.336, 5.29, -9.353], [-1.931, 6.089, -8.976], [-2.006, 9.566, -8.618], [1.922, 4.318, -7.581], [-1.925, 4.011, -7.552], [-5.763, 3.899, -7.471], [1.908, 7.178, -7.45], [-1.891, 7.685, -7.317], [0.056, 7.672, -6.084], [-3.824, 3.83, -6.129], [-3.903, 7.699, -6.133], [-7.694, 3.829, -6.139], [0.004, 3.913, -6.19], [0.0, 9.616, -4.76], [-3.846, 5.77, -4.76], [-3.846, 9.616, -4.76], [0.0, 1.923, -4.76], [0.0, 5.77, -4.76], [1.923, 5.77, -3.4], [-1.923, 1.923, -3.4], [-1.923, 5.77, -3.4], [-1.923, 9.616, -3.4], [-5.77, 5.77, -3.4], [1.923, 7.693, -2.04], [-1.923, 3.846, -2.04], [-1.923, 7.693, -2.04], [-5.77, 3.846, -2.04], [-5.77, 7.693, -2.04], [-3.846, 7.693, -0.68], [-7.693, 3.846, -0.68], [0.0, 3.846, -0.68], [0.0, 7.693, -0.68], [-3.846, 3.846, -0.68], [-3.846, 9.616, 0.68], [0.0, 1.923, 0.68], [0.0, 5.77, 0.68], [0.0, 9.616, 0.68], [-3.846, 5.77, 0.68], [-1.923, 5.77, 2.04], [-1.923, 9.616, 2.04], [-5.77, 5.77, 2.04], [1.923, 5.77, 2.04], [-1.923, 1.923, 2.04], [-1.923, 7.693, 3.4], [-5.77, 3.846, 3.4], [-5.77, 7.693, 3.4], [1.923, 7.693, 3.4], [-1.923, 3.846, 3.4], [0.0, 3.846, 4.76], [0.0, 7.693, 4.76], [-3.846, 3.846, 4.76], [-3.846, 7.693, 4.76], [-3.846, 11.539, 4.76], [0.011, 5.747, 6.099], [0.038, 9.628, 6.125], [-3.85, 5.764, 6.197], [-3.87, 9.588, 6.119], [-0.014, 1.965, 6.106], [-1.916, 9.478, 7.409], [-5.844, 5.822, 7.5], [-1.889, 2.104, 7.503], [1.892, 5.73, 7.508], [-1.838, 5.696, 7.528], [-6.014, 3.757, 8.599], [1.8, 7.8, 8.654], [-2.008, 7.642, 8.892], [-1.776, 3.852, 9.152], [1.689, 4.437, 9.529], [-0.576, 5.88, 9.638], [-5.925, 6.02, 9.774], [-4.089, 10.92, 9.913], [-4.174, 4.315, 9.892], [-3.81, 6.774, 10.125], [0.037, 8.079, 10.159], [-0.096, 3.734, 10.825], [-1.317, 1.178, 10.908], [-3.837, 8.911, 10.97], [1.531, 6.332, 10.988], [-6.067, 3.631, 11.037], [-2.434, 4.949, 11.145], [-3.652, 2.456, 11.153], [0.809, 1.832, 12.223], [-0.472, 5.754, 12.3], [2.046, 4.328, 12.372], [-1.739, 9.423, 12.409], [3.374, 6.99, 12.481], [-1.745, 3.049, 12.501], [-3.035, 6.961, 12.5], [-4.323, 4.405, 12.554], [0.83, 8.232, 12.571], [0.192, 3.729, 13.808], [-6.263, 3.783, 13.839], [1.422, 6.276, 13.853], [-3.697, 8.856, 13.851], [-2.361, 5.05, 13.857], [-1.066, 1.183, 13.931], [-1.124, 7.583, 13.935], [-5.003, 6.324, 13.932], [-3.694, 2.432, 13.954], [-0.464, 5.649, 15.294], [2.082, 4.392, 15.31], [-3.054, 6.948, 15.321], [-1.748, 3.109, 15.306], [0.807, 1.829, 15.308], [-4.319, 4.389, 15.319], [0.821, 8.213, 15.338], [3.366, 6.932, 15.305], [-1.781, 9.52, 15.311], [0.154, 3.756, 16.735], [-4.968, 6.308, 16.738], [-2.377, 5.019, 16.72], [-1.105, 1.183, 16.746], [-6.251, 3.737, 16.735], [-3.685, 2.466, 16.744], [1.438, 6.286, 16.751], [-3.682, 8.88, 16.753], [-1.124, 7.573, 16.741], [-0.485, 5.639, 18.198], [2.068, 4.374, 18.164], [-3.032, 6.929, 18.16], [-1.752, 3.118, 18.17], [0.805, 1.843, 18.154], [-4.31, 4.38, 18.154], [0.8, 8.225, 18.152], [3.371, 6.946, 18.157], [-1.757, 9.517, 18.171]]}, "structure_relaxed_in_r2scan": {"lattice_angstrom": [[3.846, 7.693, 0.0], [-7.693, 3.846, 0.0], [1.061, -1.454, 33.249]], "species": ["Ni", "Ni", "Ni", "Ni", "Ni", "Ni", "Ni", "Ni", "Ni", "Al", "Al", "Al", "Al", "Al", "Al", "Al", "Al", "Al", "Ni", "Ni", "Ni", "Ni", "Ni", "Ni", "Ni", "Si", "Ni", "Ni", "Si", "Si", "Si", "Si", "Si", "Si", "Si", "Si", "Si", "Si", "Si", "Si", "Si", "Si", "Si", "Si", "Si", "Si", "Si", "Si", "Si", "Si", "Si", "Si", "Si", "Si", "Si", "Si", "Si", "Si", "Si", "Si", "Si", "Si", "Si", "Si", "Si", "Si", "Si", "Si", "Si", "Si", "Si", "Si", "Si", "Si", "Si", "Si", "Si", "Si", "Si", "Si", "Si", "Si", "Si", "Si", "Si", "Si", "Si", "Si", "Si", "Si", "Si", "Si", "Si", "Si", "Si", "Si", "Si", "Si", "Si", "Si", "Ni", "Ni", "Si", "Si", "Si", "Si", "Ni", "Ni", "Ni", "Ni", "Ni", "Ni", "Ni", "Al", "Al", "Al", "Al", "Al", "Al", "Al", "Al", "Al", "Ni", "Ni", "Ni", "Ni", "Ni", "Ni", "Ni", "Ni", "Ni", "Al", "Al", "Al", "Al", "Al", "Al", "Al", "Al", "Al", "Ni", "Ni", "Ni", "Ni", "Ni", "Ni", "Ni", "Ni", "Ni", "Al", "Al", "Al", "Al", "Al", "Al", "Al", "Al", "Al"], "cartesian_positions_angstrom": [[1.667, 3.892, -13.742], [-2.171, 2.662, -13.738], [0.367, 7.732, -13.684], [-4.725, 3.941, -13.694], [0.374, 1.405, -13.668], [2.928, 6.462, -13.668], [-2.204, 9.008, -13.695], [-3.482, 6.449, -13.59], [-0.935, 5.164, -13.564], [-0.248, 9.663, -12.371], [-2.854, 10.999, -12.313], [1.042, 5.785, -12.31], [2.29, 8.474, -12.303], [-4.121, 8.377, -12.248], [-0.242, 3.274, -12.195], [-5.439, 5.893, -12.184], [-1.592, 7.106, -12.155], [-2.805, 4.514, -12.14], [-4.838, 3.873, -11.018], [-2.155, 9.166, -10.891], [2.925, 6.575, -10.917], [0.431, 7.716, -10.916], [0.323, 1.359, -10.669], [-0.702, 5.242, -10.673], [-3.653, 6.499, -10.522], [-3.816, 2.036, -9.83], [1.481, 3.56, -9.704], [-2.811, 4.118, -9.684], [-4.062, 8.606, -9.676], [-0.806, 3.043, -9.585], [1.175, 5.898, -9.595], [2.195, 8.292, -9.522], [-5.324, 5.31, -9.365], [-1.98, 6.054, -8.935], [-1.992, 9.55, -8.608], [1.944, 4.373, -7.566], [-1.914, 4.037, -7.53], [-5.757, 3.903, -7.488], [1.914, 7.133, -7.444], [-1.883, 7.673, -7.304], [0.07, 7.668, -6.078], [-3.825, 3.824, -6.13], [-3.889, 7.693, -6.122], [-7.684, 3.834, -6.139], [0.025, 3.907, -6.187], [0.0, 9.616, -4.76], [-3.846, 5.77, -4.76], [-3.846, 9.616, -4.76], [0.0, 1.923, -4.76], [0.0, 5.77, -4.76], [1.923, 5.77, -3.4], [-1.923, 1.923, -3.4], [-1.923, 5.77, -3.4], [-1.923, 9.616, -3.4], [-5.77, 5.77, -3.4], [1.923, 7.693, -2.04], [-1.923, 3.846, -2.04], [-1.923, 7.693, -2.04], [-5.77, 3.846, -2.04], [-5.77, 7.693, -2.04], [-3.846, 7.693, -0.68], [-7.693, 3.846, -0.68], [0.0, 3.846, -0.68], [0.0, 7.693, -0.68], [-3.846, 3.846, -0.68], [-3.846, 9.616, 0.68], [0.0, 1.923, 0.68], [0.0, 5.77, 0.68], [0.0, 9.616, 0.68], [-3.846, 5.77, 0.68], [-1.923, 5.77, 2.04], [-1.923, 9.616, 2.04], [-5.77, 5.77, 2.04], [1.923, 5.77, 2.04], [-1.923, 1.923, 2.04], [-1.923, 7.693, 3.4], [-5.77, 3.846, 3.4], [-5.77, 7.693, 3.4], [1.923, 7.693, 3.4], [-1.923, 3.846, 3.4], [0.0, 3.846, 4.76], [0.0, 7.693, 4.76], [-3.846, 3.846, 4.76], [-3.846, 7.693, 4.76], [-3.846, 11.539, 4.76], [0.027, 5.743, 6.09], [0.04, 9.631, 6.123], [-3.836, 5.761, 6.2], [-3.866, 9.589, 6.12], [0.006, 1.974, 6.113], [-1.91, 9.484, 7.417], [-5.821, 5.81, 7.516], [-1.879, 2.112, 7.5], [1.898, 5.727, 7.515], [-1.816, 5.681, 7.513], [-6.028, 3.758, 8.617], [1.803, 7.803, 8.637], [-1.967, 7.618, 8.851], [-1.756, 3.832, 9.175], [1.726, 4.482, 9.575], [-0.58, 5.884, 9.636], [-5.862, 6.063, 9.798], [-4.108, 10.942, 9.944], [-4.168, 4.331, 9.887], [-3.741, 6.789, 10.104], [0.043, 8.089, 10.146], [-0.092, 3.725, 10.83], [-1.427, 1.166, 10.872], [-3.904, 8.912, 10.965], [1.517, 6.367, 11.004], [-6.058, 3.638, 11.014], [-2.429, 4.945, 11.132], [-3.667, 2.454, 11.14], [0.774, 1.81, 12.217], [-0.477, 5.744, 12.315], [2.019, 4.31, 12.372], [-1.757, 9.437, 12.426], [3.366, 7.002, 12.486], [-1.763, 3.035, 12.495], [-3.054, 6.966, 12.499], [-4.341, 4.399, 12.542], [0.803, 8.23, 12.583], [0.162, 3.733, 13.771], [-6.279, 3.783, 13.843], [1.428, 6.264, 13.849], [-3.734, 8.859, 13.833], [-2.38, 5.045, 13.842], [-1.074, 1.18, 13.939], [-1.138, 7.577, 13.925], [-5.009, 6.314, 13.927], [-3.704, 2.439, 13.948], [-0.472, 5.642, 15.283], [2.064, 4.384, 15.3], [-3.068, 6.949, 15.306], [-1.761, 3.109, 15.302], [0.794, 1.833, 15.298], [-4.331, 4.382, 15.311], [0.811, 8.212, 15.329], [3.36, 6.928, 15.307], [-1.797, 9.52, 15.304], [0.142, 3.752, 16.72], [-4.975, 6.303, 16.715], [-2.39, 5.026, 16.703], [-1.119, 1.183, 16.752], [-6.267, 3.746, 16.738], [-3.688, 2.462, 16.74], [1.431, 6.287, 16.732], [-3.696, 8.864, 16.75], [-1.138, 7.569, 16.712], [-0.496, 5.634, 18.176], [2.052, 4.372, 18.144], [-3.043, 6.926, 18.147], [-1.76, 3.13, 18.154], [0.797, 1.846, 18.14], [-4.319, 4.378, 18.14], [0.786, 8.219, 18.135], [3.358, 6.937, 18.142], [-1.768, 9.513, 18.149]]}}, {"contact_face": "(110)", "contact_strains_percent": [0.8, -5.0], "area_angstrom2": 88.8, "formula": "Al56Ni57Si96", "electron_barrier_eV": 0.43, "hole_barrier_eV": 0.69, "interface_energy_J_per_m2": 0.93, "depth_of_the_deepest_atom_whose_bonding_differs_from_the_bulks_angstrom": 4.1, "k_mesh": [4, 2, 1], "largest_force_eV_per_angstrom": 0.04, "relaxation_settled": true, "thickest_mixed_layer_angstrom": 0.2, "contact_atoms": 113, "contact_atoms_over_3.6_angstrom_from_the_semiconductors": 80, "structure_from_the_learned_potential": {"lattice_angstrom": [[7.693, 0.0, 0.0], [0.0, 11.539, 0.0], [-0.007, -3.874, 36.462]], "species": ["Al", "Al", "Al", "Al", "Al", "Al", "Al", "Al", "Ni", "Ni", "Ni", "Ni", "Ni", "Ni", "Ni", "Ni", "Ni", "Ni", "Ni", "Ni", "Al", "Al", "Al", "Al", "Al", "Al", "Al", "Al", "Ni", "Ni", "Ni", "Ni", "Si", "Si", "Si", "Si", "Si", "Si", "Ni", "Si", "Si", "Si", "Si", "Si", "Si", "Si", "Si", "Si", "Si", "Si", "Si", "Si", "Si", "Si", "Si", "Si", "Si", "Si", "Si", "Si", "Si", "Si", "Si", "Si", "Si", "Si", "Si", "Si", "Si", "Si", "Si", "Si", "Si", "Si", "Si", "Si", "Si", "Si", "Si", "Si", "Si", "Si", "Si", "Si", "Si", "Si", "Si", "Si", "Si", "Si", "Si", "Si", "Si", "Si", "Si", "Si", "Si", "Si", "Si", "Si", "Si", "Si", "Si", "Si", "Si", "Si", "Si", "Si", "Si", "Si", "Si", "Si", "Si", "Si", "Si", "Si", "Si", "Si", "Si", "Si", "Si", "Si", "Si", "Si", "Si", "Si", "Si", "Si", "Si", "Ni", "Ni", "Ni", "Ni", "Al", "Al", "Al", "Al", "Al", "Al", "Al", "Al", "Ni", "Ni", "Ni", "Ni", "Ni", "Ni", "Ni", "Ni", "Ni", "Ni", "Ni", "Ni", "Al", "Al", "Al", "Al", "Al", "Al", "Al", "Al", "Ni", "Al", "Ni", "Al", "Ni", "Al", "Ni", "Al", "Ni", "Al", "Ni", "Al", "Ni", "Al", "Ni", "Al", "Ni", "Al", "Ni", "Al", "Ni", "Al", "Ni", "Al", "Ni", "Al", "Ni", "Al", "Ni", "Al", "Ni", "Al", "Ni", "Al", "Ni", "Al", "Ni", "Al", "Ni", "Al", "Ni", "Al", "Ni", "Al", "Ni", "Al", "Ni", "Al"], "cartesian_positions_angstrom": [[7.698, 0.022, -14.267], [3.856, 0.022, -14.267], [3.856, 2.936, -14.202], [0.006, 2.936, -14.202], [7.698, 8.638, -14.191], [3.856, 8.637, -14.19], [3.855, 5.793, -14.092], [7.7, 5.793, -14.093], [1.931, 10.106, -14.231], [5.778, 1.476, -14.224], [1.931, 1.472, -14.224], [5.777, 10.092, -14.215], [1.932, 7.194, -14.152], [1.931, 4.382, -14.1], [5.777, 4.392, -14.075], [5.779, 7.194, -14.098], [0.011, 1.421, -12.286], [7.691, 10.172, -12.293], [3.849, 1.422, -12.286], [3.863, 10.172, -12.292], [1.93, 8.757, -12.223], [1.93, 2.837, -12.173], [5.777, 2.833, -12.166], [5.776, 8.733, -12.14], [1.93, 5.785, -12.097], [5.777, 0.027, -12.124], [1.931, 0.014, -12.113], [5.776, 5.805, -12.042], [3.854, 4.195, -11.902], [0.007, 4.196, -11.903], [0.008, 7.358, -11.854], [3.85, 7.359, -11.848], [7.697, 2.419, -10.275], [0.039, 9.198, -10.271], [3.854, 2.419, -10.275], [3.812, 9.199, -10.27], [0.029, 5.712, -10.164], [3.826, 5.71, -10.163], [1.926, 7.449, -10.152], [1.929, 2.056, -8.912], [5.772, 9.491, -8.91], [5.776, 2.058, -8.907], [1.925, 9.573, -8.871], [5.774, 5.78, -8.792], [1.927, 5.669, -8.696], [5.772, 11.543, -7.643], [1.925, 0.054, -7.591], [1.925, 7.686, -7.456], [5.773, 3.868, -7.439], [5.771, 7.686, -7.438], [1.926, 3.791, -7.36], [3.859, 0.006, -6.197], [3.871, 3.847, -6.078], [3.851, 7.69, -6.103], [-0.009, 0.006, -6.196], [-0.019, 3.847, -6.078], [-0.001, 7.69, -6.104], [3.846, 1.923, -4.76], [3.846, 5.77, -4.76], [3.846, 9.616, -4.76], [0.0, 1.923, -4.76], [0.0, 5.77, -4.76], [0.0, 9.616, -4.76], [5.77, 9.616, -3.4], [5.77, 1.923, -3.4], [5.77, 5.77, -3.4], [1.923, 9.616, -3.4], [1.923, 1.923, -3.4], [1.923, 5.77, -3.4], [5.77, 11.539, -2.04], [5.77, 3.846, -2.04], [5.77, 7.693, -2.04], [1.923, 11.539, -2.04], [1.923, 3.846, -2.04], [1.923, 7.693, -2.04], [0.0, 7.693, -0.68], [0.0, 0.0, -0.68], [0.0, 3.846, -0.68], [3.846, 7.693, -0.68], [3.846, 0.0, -0.68], [3.846, 3.846, -0.68], [0.0, 9.616, 0.68], [0.0, 1.923, 0.68], [0.0, 5.77, 0.68], [3.846, 9.616, 0.68], [3.846, 1.923, 0.68], [3.846, 5.77, 0.68], [1.923, 5.77, 2.04], [1.923, 9.616, 2.04], [1.923, 1.923, 2.04], [5.77, 5.77, 2.04], [5.77, 9.616, 2.04], [5.77, 1.923, 2.04], [1.923, 7.693, 3.4], [1.923, 11.539, 3.4], [1.923, 3.846, 3.4], [5.77, 7.693, 3.4], [5.77, 11.539, 3.4], [5.77, 3.846, 3.4], [3.846, 3.846, 4.76], [3.846, 7.693, 4.76], [3.846, 0.0, 4.76], [0.0, 3.846, 4.76], [0.0, 7.693, 4.76], [0.0, 0.0, 4.76], [3.844, 5.773, 6.091], [3.844, 9.612, 6.091], [3.845, 1.922, 6.203], [7.691, 5.773, 6.091], [7.691, 9.612, 6.091], [7.692, 1.922, 6.203], [1.92, 9.595, 7.424], [5.767, 9.595, 7.424], [5.767, 5.782, 7.424], [1.921, 5.782, 7.424], [1.922, 1.919, 7.633], [5.768, 1.919, 7.633], [5.769, 7.687, 8.781], [1.922, 7.687, 8.781], [1.922, 3.97, 8.893], [5.768, 11.403, 8.894], [5.769, 3.97, 8.892], [1.922, 11.403, 8.894], [7.692, 7.688, 10.176], [3.845, 7.688, 10.176], [3.845, 11.041, 10.259], [3.845, 4.333, 10.258], [-0.002, 4.333, 10.258], [-0.002, 11.041, 10.259], [-0.001, 6.109, 11.88], [3.845, 6.109, 11.88], [3.845, 9.265, 11.881], [-0.002, 9.265, 11.881], [5.768, 7.689, 12.048], [1.922, 7.689, 12.047], [5.768, 1.918, 12.104], [1.922, 1.918, 12.103], [5.768, 10.641, 12.145], [1.922, 10.641, 12.144], [1.922, 4.737, 12.143], [5.768, 4.737, 12.145], [3.846, 3.32, 12.265], [3.846, 0.517, 12.266], [-0.001, 3.32, 12.265], [-0.001, 0.517, 12.266], [5.77, 9.095, 14.073], [1.924, 9.096, 14.071], [1.924, 6.278, 14.071], [5.77, 6.279, 14.073], [1.924, 3.372, 14.2], [5.77, 3.372, 14.204], [5.77, 0.462, 14.204], [1.924, 0.462, 14.202], [3.846, 7.687, 14.081], [0.0, 7.687, 14.081], [3.847, 10.542, 14.18], [0.0, 10.542, 14.18], [3.847, 4.833, 14.18], [-0.0, 4.833, 14.18], [-0.0, 1.918, 14.245], [3.847, 1.918, 14.245], [3.848, 0.452, 16.21], [5.771, 10.547, 16.188], [0.001, 0.452, 16.21], [1.924, 10.546, 16.186], [3.848, 3.381, 16.211], [5.771, 1.918, 16.223], [0.001, 3.381, 16.21], [1.924, 1.917, 16.218], [3.848, 6.264, 16.182], [5.771, 4.826, 16.19], [0.001, 6.264, 16.182], [1.924, 4.827, 16.185], [3.848, 9.108, 16.182], [5.771, 7.686, 16.156], [0.001, 9.108, 16.182], [1.924, 7.687, 16.154], [1.924, 0.471, 18.225], [3.848, 10.571, 18.221], [5.771, 0.474, 18.232], [0.0, 10.571, 18.221], [1.924, 3.36, 18.221], [3.848, 1.916, 18.231], [5.771, 3.358, 18.239], [0.001, 1.916, 18.231], [1.924, 6.244, 18.21], [3.848, 4.802, 18.222], [5.771, 6.243, 18.215], [0.0, 4.802, 18.222], [1.924, 9.128, 18.211], [3.848, 7.686, 18.211], [5.771, 9.128, 18.213], [0.0, 7.686, 18.211], [-0.0, 0.492, 20.259], [1.924, 10.594, 20.253], [3.848, 0.492, 20.259], [5.77, 10.598, 20.258], [0.006, 3.337, 20.258], [1.924, 1.909, 20.273], [3.842, 3.337, 20.259], [5.77, 1.916, 20.294], [-0.001, 6.221, 20.233], [1.924, 4.781, 20.246], [3.848, 6.221, 20.233], [5.77, 4.774, 20.26], [-0.001, 9.151, 20.23], [1.924, 7.688, 20.219], [3.848, 9.151, 20.231], [5.77, 7.684, 20.224]]}, "structure_relaxed_in_r2scan": {"lattice_angstrom": [[7.693, 0.0, 0.0], [0.0, 11.539, 0.0], [-0.003, -3.874, 36.519]], "species": ["Al", "Al", "Al", "Al", "Al", "Al", "Al", "Al", "Ni", "Ni", "Ni", "Ni", "Ni", "Ni", "Ni", "Ni", "Ni", "Ni", "Ni", "Ni", "Al", "Al", "Al", "Al", "Al", "Al", "Al", "Al", "Ni", "Ni", "Ni", "Ni", "Si", "Si", "Si", "Si", "Si", "Si", "Ni", "Si", "Si", "Si", "Si", "Si", "Si", "Si", "Si", "Si", "Si", "Si", "Si", "Si", "Si", "Si", "Si", "Si", "Si", "Si", "Si", "Si", "Si", "Si", "Si", "Si", "Si", "Si", "Si", "Si", "Si", "Si", "Si", "Si", "Si", "Si", "Si", "Si", "Si", "Si", "Si", "Si", "Si", "Si", "Si", "Si", "Si", "Si", "Si", "Si", "Si", "Si", "Si", "Si", "Si", "Si", "Si", "Si", "Si", "Si", "Si", "Si", "Si", "Si", "Si", "Si", "Si", "Si", "Si", "Si", "Si", "Si", "Si", "Si", "Si", "Si", "Si", "Si", "Si", "Si", "Si", "Si", "Si", "Si", "Si", "Si", "Si", "Si", "Si", "Si", "Si", "Ni", "Ni", "Ni", "Ni", "Al", "Al", "Al", "Al", "Al", "Al", "Al", "Al", "Ni", "Ni", "Ni", "Ni", "Ni", "Ni", "Ni", "Ni", "Ni", "Ni", "Ni", "Ni", "Al", "Al", "Al", "Al", "Al", "Al", "Al", "Al", "Ni", "Al", "Ni", "Al", "Ni", "Al", "Ni", "Al", "Ni", "Al", "Ni", "Al", "Ni", "Al", "Ni", "Al", "Ni", "Al", "Ni", "Al", "Ni", "Al", "Ni", "Al", "Ni", "Al", "Ni", "Al", "Ni", "Al", "Ni", "Al", "Ni", "Al", "Ni", "Al", "Ni", "Al", "Ni", "Al", "Ni", "Al", "Ni", "Al", "Ni", "Al", "Ni", "Al"], "cartesian_positions_angstrom": [[7.695, 0.022, -14.289], [3.853, 0.022, -14.289], [3.85, 2.934, -14.224], [0.004, 2.934, -14.224], [7.696, 8.642, -14.213], [3.851, 8.642, -14.213], [3.851, 5.791, -14.111], [7.697, 5.791, -14.111], [1.927, 10.103, -14.221], [5.774, 1.484, -14.215], [1.927, 1.476, -14.212], [5.774, 10.089, -14.206], [1.927, 7.202, -14.151], [1.927, 4.373, -14.11], [5.774, 4.383, -14.111], [5.774, 7.204, -14.131], [0.004, 1.428, -12.308], [7.688, 10.167, -12.309], [3.849, 1.428, -12.308], [3.858, 10.167, -12.308], [1.926, 8.752, -12.227], [1.927, 2.835, -12.189], [5.773, 2.841, -12.19], [5.773, 8.729, -12.165], [1.927, 5.784, -12.114], [5.773, 0.03, -12.14], [1.927, 0.015, -12.126], [5.773, 5.797, -12.086], [3.848, 4.188, -11.867], [0.005, 4.189, -11.867], [0.001, 7.358, -11.845], [3.851, 7.359, -11.845], [7.692, 2.42, -10.289], [0.04, 9.178, -10.287], [3.852, 2.419, -10.289], [3.811, 9.178, -10.286], [0.024, 5.73, -10.166], [3.829, 5.73, -10.166], [1.926, 7.449, -10.136], [1.925, 2.037, -8.918], [5.772, 9.49, -8.92], [5.772, 2.036, -8.914], [1.925, 9.576, -8.888], [5.772, 5.783, -8.788], [1.926, 5.677, -8.695], [5.771, 11.533, -7.634], [1.924, 0.034, -7.582], [1.924, 7.689, -7.45], [5.771, 3.859, -7.446], [5.771, 7.689, -7.434], [1.924, 3.788, -7.37], [3.861, 0.004, -6.192], [3.869, 3.846, -6.079], [3.847, 7.692, -6.101], [-0.013, 0.004, -6.192], [-0.021, 3.846, -6.079], [0.001, 7.692, -6.101], [3.846, 1.923, -4.76], [3.846, 5.77, -4.76], [3.846, 9.616, -4.76], [0.0, 1.923, -4.76], [0.0, 5.77, -4.76], [0.0, 9.616, -4.76], [5.77, 9.616, -3.4], [5.77, 1.923, -3.4], [5.77, 5.77, -3.4], [1.923, 9.616, -3.4], [1.923, 1.923, -3.4], [1.923, 5.77, -3.4], [5.77, 11.539, -2.04], [5.77, 3.846, -2.04], [5.77, 7.693, -2.04], [1.923, 11.539, -2.04], [1.923, 3.846, -2.04], [1.923, 7.693, -2.04], [0.0, 7.693, -0.68], [0.0, 0.0, -0.68], [0.0, 3.846, -0.68], [3.846, 7.693, -0.68], [3.846, 0.0, -0.68], [3.846, 3.846, -0.68], [0.0, 9.616, 0.68], [0.0, 1.923, 0.68], [0.0, 5.77, 0.68], [3.846, 9.616, 0.68], [3.846, 1.923, 0.68], [3.846, 5.77, 0.68], [1.923, 5.77, 2.04], [1.923, 9.616, 2.04], [1.923, 1.923, 2.04], [5.77, 5.77, 2.04], [5.77, 9.616, 2.04], [5.77, 1.923, 2.04], [1.923, 7.693, 3.4], [1.923, 11.539, 3.4], [1.923, 3.846, 3.4], [5.77, 7.693, 3.4], [5.77, 11.539, 3.4], [5.77, 3.846, 3.4], [3.846, 3.846, 4.76], [3.846, 7.693, 4.76], [3.846, 0.0, 4.76], [0.0, 3.846, 4.76], [0.0, 7.693, 4.76], [0.0, 0.0, 4.76], [3.846, 5.772, 6.084], [3.846, 9.613, 6.085], [3.846, 1.923, 6.197], [7.693, 5.772, 6.084], [7.692, 9.613, 6.085], [7.693, 1.923, 6.197], [1.923, 9.605, 7.42], [5.769, 9.605, 7.42], [5.769, 5.777, 7.418], [1.923, 5.777, 7.419], [1.923, 1.921, 7.617], [5.769, 1.921, 7.617], [5.769, 7.69, 8.768], [1.923, 7.69, 8.768], [1.923, 3.962, 8.895], [5.769, 11.419, 8.896], [5.769, 3.963, 8.895], [1.923, 11.419, 8.896], [7.692, 7.687, 10.167], [3.846, 7.687, 10.167], [3.846, 11.035, 10.266], [3.846, 4.342, 10.265], [-0.0, 4.342, 10.265], [-0.0, 11.035, 10.266], [-0.0, 6.102, 11.846], [3.845, 6.102, 11.846], [3.846, 9.273, 11.844], [-0.0, 9.273, 11.844], [5.769, 7.688, 12.068], [1.923, 7.688, 12.068], [5.769, 1.916, 12.104], [1.923, 1.916, 12.104], [5.769, 10.638, 12.149], [1.923, 10.638, 12.15], [1.923, 4.734, 12.147], [5.769, 4.736, 12.149], [3.846, 3.318, 12.274], [3.846, 0.515, 12.276], [-0.001, 3.318, 12.274], [-0.0, 0.515, 12.276], [5.77, 9.104, 14.07], [1.923, 9.103, 14.069], [1.923, 6.268, 14.07], [5.77, 6.271, 14.072], [1.923, 3.376, 14.173], [5.77, 3.376, 14.174], [5.77, 0.455, 14.177], [1.923, 0.457, 14.177], [3.846, 7.686, 14.082], [0.0, 7.686, 14.082], [3.846, 10.541, 14.185], [0.0, 10.541, 14.185], [3.847, 4.83, 14.185], [-0.0, 4.83, 14.185], [-0.0, 1.918, 14.253], [3.846, 1.918, 14.253], [3.847, 0.467, 16.231], [5.77, 10.556, 16.189], [0.0, 0.467, 16.231], [1.924, 10.557, 16.187], [3.847, 3.367, 16.232], [5.77, 1.917, 16.229], [0.0, 3.367, 16.231], [1.924, 1.917, 16.229], [3.847, 6.258, 16.205], [5.77, 4.814, 16.189], [0.0, 6.258, 16.204], [1.924, 4.814, 16.187], [3.847, 9.112, 16.205], [5.77, 7.686, 16.142], [0.0, 9.112, 16.204], [1.924, 7.686, 16.14], [1.924, 0.474, 18.274], [3.847, 10.569, 18.238], [5.77, 0.473, 18.27], [0.001, 10.569, 18.238], [1.924, 3.357, 18.273], [3.848, 1.916, 18.252], [5.77, 3.358, 18.28], [-0.0, 1.916, 18.252], [1.924, 6.246, 18.202], [3.847, 4.801, 18.239], [5.77, 6.246, 18.203], [0.001, 4.801, 18.239], [1.924, 9.127, 18.201], [3.847, 7.686, 18.225], [5.77, 9.126, 18.204], [0.0, 7.686, 18.225], [-0.001, 0.487, 20.275], [1.924, 10.582, 20.29], [3.849, 0.487, 20.275], [5.77, 10.583, 20.288], [0.004, 3.343, 20.276], [1.924, 1.91, 20.327], [3.844, 3.343, 20.276], [5.77, 1.915, 20.333], [-0.001, 6.237, 20.25], [1.924, 4.791, 20.284], [3.848, 6.237, 20.25], [5.77, 4.788, 20.29], [0.001, 9.134, 20.245], [1.924, 7.687, 20.248], [3.847, 9.134, 20.245], [5.77, 7.685, 20.251]]}}, {"contact_face": "(110)", "contact_strains_percent": [0.8, -5.0], "area_angstrom2": 44.4, "formula": "Al24Ni28Si49", "electron_barrier_eV": 0.51, "hole_barrier_eV": 0.61, "interface_energy_J_per_m2": 1.3, "depth_of_the_deepest_atom_whose_bonding_differs_from_the_bulks_angstrom": 4.2, "k_mesh": [6, 4, 1], "largest_force_eV_per_angstrom": 0.042, "relaxation_settled": true, "thickest_mixed_layer_angstrom": 0.8, "contact_atoms": 52, "contact_atoms_over_3.6_angstrom_from_the_semiconductors": 28, "structure_from_the_learned_potential": {"lattice_angstrom": [[3.846, 3.846, 0.0], [-7.693, 3.846, 0.0], [-0.667, 1.141, 34.966]], "species": ["Al", "Al", "Al", "Al", "Ni", "Ni", "Ni", "Ni", "Si", "Ni", "Ni", "Ni", "Al", "Ni", "Al", "Al", "Si", "Si", "Si", "Si", "Si", "Si", "Si", "Si", "Si", "Si", "Si", "Si", "Si", "Si", "Si", "Si", "Si", "Si", "Si", "Si", "Si", "Si", "Si", "Si", "Si", "Si", "Si", "Si", "Si", "Si", "Si", "Si", "Si", "Si", "Si", "Si", "Si", "Si", "Si", "Si", "Si", "Si", "Si", "Si", "Si", "Ni", "Al", "Ni", "Si", "Si", "Ni", "Si", "Ni", "Ni", "Ni", "Ni", "Ni", "Al", "Al", "Al", "Al", "Ni", "Al", "Ni", "Al", "Ni", "Al", "Ni", "Al", "Ni", "Al", "Ni", "Al", "Ni", "Al", "Ni", "Al", "Ni", "Al", "Ni", "Al", "Ni", "Al", "Ni", "Al"], "cartesian_positions_angstrom": [[0.812, 2.59, -12.364], [-1.119, 0.673, -12.349], [-2.124, 5.474, -12.693], [-4.017, 3.561, -12.69], [-4.496, 5.967, -12.458], [-6.422, 4.041, -12.456], [0.304, 4.988, -12.472], [-1.587, 3.089, -12.488], [-0.614, 4.022, -10.544], [1.777, 3.678, -9.977], [-3.179, 4.528, -10.566], [-4.97, 2.549, -10.753], [-3.531, 6.949, -10.342], [-0.123, 1.746, -10.013], [-5.49, 5.043, -10.371], [-2.55, 2.156, -10.456], [-1.288, 1.081, -8.128], [1.096, 2.663, -8.092], [-1.845, 5.228, -8.817], [-4.246, 3.353, -8.746], [-5.73, 4.441, -7.301], [-2.016, 3.372, -7.36], [-3.853, 3.869, -6.016], [3.808, 3.9, -6.226], [-0.017, 3.755, -6.185], [-3.846, 5.77, -4.76], [0.0, 1.923, -4.76], [0.0, 5.77, -4.76], [-1.923, 1.923, -3.4], [-1.923, 5.77, -3.4], [1.923, 1.923, -3.4], [-1.923, 3.846, -2.04], [-5.77, 3.846, -2.04], [1.923, 3.846, -2.04], [3.846, 3.846, -0.68], [0.0, 3.846, -0.68], [-3.846, 3.846, -0.68], [0.0, 1.923, 0.68], [0.0, 5.77, 0.68], [-3.846, 5.77, 0.68], [-1.923, 5.77, 2.04], [1.923, 1.923, 2.04], [-1.923, 1.923, 2.04], [-5.77, 3.846, 3.4], [1.923, 3.846, 3.4], [-1.923, 3.846, 3.4], [0.0, 3.846, 4.76], [-3.846, 3.846, 4.76], [0.0, 0.0, 4.76], [0.056, 5.768, 6.114], [-3.851, 5.769, 6.145], [-0.056, 1.923, 6.111], [-1.851, 5.761, 7.444], [1.841, 1.926, 7.449], [-1.92, 1.916, 7.577], [-5.772, 3.842, 8.798], [-1.868, 3.901, 8.888], [1.877, 3.778, 8.902], [-3.862, 4.538, 9.991], [-3.818, 7.014, 10.037], [-0.007, 3.824, 10.353], [-5.67, 3.778, 11.407], [-3.196, 3.188, 12.056], [-3.738, 5.697, 12.007], [-1.264, 5.273, 12.152], [-0.357, 0.452, 12.167], [-0.746, 2.733, 12.225], [1.524, 2.172, 12.18], [1.095, 4.643, 12.245], [-2.267, 4.262, 14.008], [2.565, 3.208, 13.977], [-4.18, 2.263, 14.174], [0.58, 1.352, 14.2], [-4.67, 4.662, 14.079], [-2.74, 6.647, 14.08], [-1.805, 1.822, 14.295], [0.136, 3.737, 14.323], [-5.647, 3.743, 16.111], [-1.328, 5.176, 16.23], [-0.814, 2.754, 16.372], [-0.373, 0.364, 16.234], [-3.723, 5.667, 16.151], [-3.23, 3.273, 16.216], [1.062, 4.729, 16.381], [1.578, 2.306, 16.236], [0.603, 1.338, 18.328], [-2.759, 6.627, 18.203], [-2.279, 4.217, 18.291], [-1.799, 1.816, 18.43], [2.528, 3.259, 18.304], [-4.686, 4.7, 18.202], [-4.201, 2.3, 18.307], [0.126, 3.74, 18.428], [-0.833, 2.774, 20.531], [-0.362, 0.378, 20.397], [-3.718, 5.657, 20.235], [-3.234, 3.252, 20.386], [1.086, 4.701, 20.545], [1.566, 2.299, 20.398], [-5.642, 3.736, 20.219], [-1.31, 5.177, 20.371]]}, "structure_relaxed_in_r2scan": {"lattice_angstrom": [[3.846, 3.846, 0.0], [-7.693, 3.846, 0.0], [-0.646, 1.14, 34.972]], "species": ["Al", "Al", "Al", "Al", "Ni", "Ni", "Ni", "Ni", "Si", "Ni", "Ni", "Ni", "Al", "Ni", "Al", "Al", "Si", "Si", "Si", "Si", "Si", "Si", "Si", "Si", "Si", "Si", "Si", "Si", "Si", "Si", "Si", "Si", "Si", "Si", "Si", "Si", "Si", "Si", "Si", "Si", "Si", "Si", "Si", "Si", "Si", "Si", "Si", "Si", "Si", "Si", "Si", "Si", "Si", "Si", "Si", "Si", "Si", "Si", "Si", "Si", "Si", "Ni", "Al", "Ni", "Si", "Si", "Ni", "Si", "Ni", "Ni", "Ni", "Ni", "Ni", "Al", "Al", "Al", "Al", "Ni", "Al", "Ni", "Al", "Ni", "Al", "Ni", "Al", "Ni", "Al", "Ni", "Al", "Ni", "Al", "Ni", "Al", "Ni", "Al", "Ni", "Al", "Ni", "Al", "Ni", "Al"], "cartesian_positions_angstrom": [[0.795, 2.59, -12.364], [-1.131, 0.674, -12.35], [-2.142, 5.469, -12.691], [-4.031, 3.554, -12.674], [-4.507, 5.962, -12.452], [-6.435, 4.034, -12.481], [0.275, 4.992, -12.496], [-1.6, 3.085, -12.498], [-0.645, 4.016, -10.546], [1.755, 3.666, -9.978], [-3.182, 4.518, -10.566], [-4.973, 2.473, -10.705], [-3.552, 6.952, -10.366], [-0.142, 1.766, -10.016], [-5.508, 5.033, -10.389], [-2.558, 2.135, -10.476], [-1.275, 1.067, -8.13], [1.074, 2.657, -8.089], [-1.939, 5.289, -8.759], [-4.243, 3.364, -8.753], [-5.704, 4.458, -7.287], [-2.035, 3.367, -7.383], [-3.854, 3.87, -5.998], [3.824, 3.889, -6.231], [-0.044, 3.761, -6.179], [-3.846, 5.77, -4.76], [0.0, 1.923, -4.76], [0.0, 5.77, -4.76], [-1.923, 1.923, -3.4], [-1.923, 5.77, -3.4], [1.923, 1.923, -3.4], [-1.923, 3.846, -2.04], [-5.77, 3.846, -2.04], [1.923, 3.846, -2.04], [3.846, 3.846, -0.68], [0.0, 3.846, -0.68], [-3.846, 3.846, -0.68], [0.0, 1.923, 0.68], [0.0, 5.77, 0.68], [-3.846, 5.77, 0.68], [-1.923, 5.77, 2.04], [1.923, 1.923, 2.04], [-1.923, 1.923, 2.04], [-5.77, 3.846, 3.4], [1.923, 3.846, 3.4], [-1.923, 3.846, 3.4], [0.0, 3.846, 4.76], [-3.846, 3.846, 4.76], [0.0, 0.0, 4.76], [0.048, 5.766, 6.112], [-3.848, 5.768, 6.146], [-0.049, 1.926, 6.109], [-1.854, 5.767, 7.451], [1.848, 1.923, 7.449], [-1.922, 1.917, 7.558], [-5.77, 3.845, 8.802], [-1.88, 3.889, 8.885], [1.884, 3.792, 8.892], [-3.873, 4.554, 9.976], [-3.815, 7.002, 10.005], [-0.01, 3.826, 10.34], [-5.702, 3.787, 11.429], [-3.188, 3.209, 12.04], [-3.744, 5.724, 11.989], [-1.287, 5.31, 12.154], [-0.392, 0.447, 12.144], [-0.713, 2.729, 12.218], [1.541, 2.173, 12.183], [1.06, 4.662, 12.23], [-2.25, 4.254, 14.0], [2.556, 3.218, 13.981], [-4.17, 2.268, 14.142], [0.579, 1.34, 14.144], [-4.663, 4.67, 14.086], [-2.741, 6.637, 14.093], [-1.799, 1.823, 14.29], [0.141, 3.733, 14.314], [-5.64, 3.737, 16.12], [-1.322, 5.18, 16.211], [-0.82, 2.767, 16.372], [-0.364, 0.368, 16.229], [-3.719, 5.667, 16.17], [-3.23, 3.272, 16.208], [1.066, 4.723, 16.371], [1.577, 2.301, 16.228], [0.608, 1.336, 18.336], [-2.757, 6.63, 18.207], [-2.272, 4.217, 18.295], [-1.798, 1.813, 18.423], [2.53, 3.26, 18.312], [-4.685, 4.701, 18.206], [-4.206, 2.306, 18.298], [0.132, 3.742, 18.425], [-0.832, 2.779, 20.52], [-0.357, 0.375, 20.4], [-3.711, 5.653, 20.228], [-3.23, 3.25, 20.388], [1.099, 4.695, 20.557], [1.575, 2.298, 20.407], [-5.636, 3.734, 20.237], [-1.305, 5.176, 20.372]]}}], "notes_on_the_results": {"notes": ["the search could add or remove atoms at the chemical potentials given, as if from a reservoir, and the interface energy includes what that gained; had the two crystals been their only source, with pure elements left over, the same cells would give 1.68 J/m², or less if those elements reacted in turn"]}, "run_times": ["structure search with the learned potential PET-MAD, 6 runs (101 to 209 atoms): 383 to 853 s each on 16 vCPUs (AMD EPYC, Intel Xeon).", "r²SCAN relaxation in our DFT code, 4 runs (101 to 209 atoms): 95 to 288 s each on 16 vCPUs (AMD EPYC).", "r²SCAN single point in our DFT code (144 atoms): 1,002 s on 16 vCPUs (AMD EPYC).", "r²SCAN single point in our DFT code, 3 runs (101 to 209 atoms): 134 to 206 s each on 16 vCPUs (AMD EPYC)."]}